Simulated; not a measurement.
{"formula": "BaCoP", "space_group": "P4/nmm", "property": "relaxed structure and formation energy", "method": {"name": "r²SCAN+rVV10", "program": "dft", "known_error": "On layered crystals in our tests, it missed measured formation enthalpies by 0.08 eV per atom and volumes by 1.9% on average. Its competing phases and elements may have used any of our builds. Put on one zero, their energies agreed within 0.13 meV per atom in nine of ten, but about one magnetic run in fifty ended in another state."}, "notes": ["A learned potential took the relaxation's first steps, and DFT finished it. No distortion of lower symmetry was looked for, except any that an order of spins or orbitals brings, so the crystal may be unstable against one.", "The hull is built from a list of measured and predicted phases of these elements, in the same method. Most of those were relaxed by a learned potential and then loosely by DFT, which in a few left the potential's cell as it was.", "In our tests the cohesive energies of 22 transition metals missed by 0.4 eV per atom on average, and a compound carries its elements' errors in proportion.", "The states at the Fermi level are averaged over about 0.1 eV.", "r²SCAN puts the magnetic metals Cr, Fe and Co too low in energy beside many of their compounds, so one that has been made can seem unstable, most of all where that element is among its competing phases. In our tests, the formation energies of CoSb, Co₂P, Zr₂Co, HfCo₂, FeGe, FeSi and Cr₃Si lay about 0.1 to 0.2 eV per atom above measured ones, but those of Pt's alloys with Cr or Fe (CrPt₃, FePt, FePt₃ and Fe₃Pt) lay about as far below.", "r²SCAN+rVV10 can give a metal moments that are too large, or that the real one lacks, and can choose the wrong order."], "caution": "Some of these results are doubtful; see the notes after them.", "values": {"formation_energy_eV_per_atom": -0.815, "energy_above_hull_meV_per_atom": 74, "cohesive_energy_eV_per_atom": 4.4, "band_gap_eV": 0.0, "states_at_fermi_level_per_eV_per_atom": 0.46, "unenhanced_sommerfeld_coefficient_mJ_per_K2_per_mol_of_atoms": 1.09, "density_g_per_cm3": 5.15, "volume_Å3_per_atom": 24.44, "magnetic_order": "antiferromagnetic", "kind_of_order_is_decided_in_this_method": false, "net_moment_μB_per_formula_unit": 0.0, "dimensions_of_bonding": 2, "is_polar": false, "nearest_neighbours_Å": {"Co–P": 2.22, "Ba–P": 3.22}, "neighbours": {"Ba": "4 P at 3.22 Å [BaP₄, all to one side, with angles of 74 and 116°; 1 more P at 3.88 Å]", "Co": "4 P at 2.22 Å and 4 Co at 2.73 Å [CoP₄ tetrahedron, angles 104 to 121°]", "P": "4 Co at 2.22 Å and 4 Ba at 3.22 Å [PCo₄Ba₄ square antiprism]"}, "shortest_distances_of_other_pairs_Å": {"Ba–Co": 3.39, "Ba–Ba": 3.86}, "lowest_mixture_of_other_formulas": [{"formula": "Ba4P3", "space_group": "Pbam", "share_of_atoms": 0.467, "formation_energy_eV_per_atom": -1.28, "structure_is_from": "the Materials Project"}, {"formula": "BaCo2P2", "space_group": "I4/mmm", "share_of_atoms": 0.333, "formation_energy_eV_per_atom": -0.873, "structure_is_by_analogy": true}, {"formula": "Co", "share_of_atoms": 0.2}], "energy_above_that_mixture_meV_per_atom": 74}, "structure": {"origin_choice": 2, "cell": {"a": 3.862, "c": 9.831}, "sites": [["Ba", "2c", 0.25, 0.25, 0.2836], ["Co", "2a", 0.75, 0.25, 0], ["P", "2c", 0.25, 0.25, 0.8891]], "relaxed_in": "r²SCAN+rVV10", "before_relaxation": {"source": "a calculated one from the Alexandria database", "space_group": "P4/nmm", "origin_choice": 2, "cell": {"a": 3.887, "c": 9.879}, "sites": [["Ba", "2c", 0.25, 0.25, 0.2858], ["Co", "2a", 0.75, 0.25, 0], ["P", "2c", 0.25, 0.25, 0.8863]]}}, "notes_on_the_results": {"notes": ["Through its 4 P, Ba shares edges with 4 Ba and 4 Co, and corners with 4 Ba (Ba–P–Ba 116°) and 8 Co. Through its 4 P, Co shares edges with 4 Ba and 4 Co, and corners with 8 Ba and 4 Co (Co–P–Co 121°).", "The strongest bonds, judged by their lengths, form layers, and the shortest contact between those is Ba–Ba at 5.06 Å.", "The formation energy is relative to bcc Ba, ferromagnetic fcc Co (lower in r²SCAN+rVV10 than its usual form) and black P (measured enthalpies usually start from red P or else from white P, which lies higher).", "Another structure of this formula, one from OQMD in space group Cmce, lies 32 meV per atom below the crystal. That structure has a formation energy of −0.847 eV per atom and 22.2 Å³ per atom, and is listed with 12 atoms in its primitive cell. On its own mesh of k-points, that structure's gap is zero in r²SCAN+rVV10 (a full calculation may find another magnetic order, and a gap that differs by about 1 eV).", "The magnetic order is undecided, since the lowest states are too close to rank with confidence."]}, "run_times": {"relaxation_and_ground_state": ["The learned potential PET-OMat, first guess at the structure, which DFT may not use (6 atoms): 8 s on 4 vCPUs (AMD EPYC).", "r²SCAN+rVV10 single point, 6 runs: from 8 s (6 atoms, 256 k-points, light settings) to 21 s (12 atoms, 128 k-points, spin-polarised, light settings) on 4 vCPUs (AMD EPYC), summing to 85 s.", "r²SCAN+rVV10 single point, 8 runs (spin-polarised, light settings): from 8 s (12 atoms, 128 k-points) to 31 s (24 atoms, 64 k-points) on 16 vCPUs (AMD EPYC), summing to 2.0 min.", "r²SCAN+rVV10 relaxation, 8 runs (spin-polarised): from 14 s (6 atoms, 256 k-points, 5 steps) to 38 s (12 atoms, 392 k-points, 4 steps) on 16 vCPUs (AMD EPYC), summing to 3.1 min.", "r²SCAN+rVV10 single point (6 atoms, 256 k-points, spin-polarised, light settings): 45 s on 4 vCPUs (AMD EPYC).", "r²SCAN+rVV10 single point with band energies (12 atoms, 392 k-points, bands at 111 k-points, spin-polarised): 35 s on 16 vCPUs (AMD EPYC).", "Together these used 1.7 vCPU-hours."]}}